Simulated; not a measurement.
{"formula": "YScRhPd", "space_group": "F-43m", "property": "relaxed structure and formation energy", "method": {"name": "r²SCAN", "program": "dft", "known_error": "On alloys and other crystals with few anions or none in our tests, it missed measured formation enthalpies by 0.05 eV per atom and volumes by 1.5% on average. Its competing phases and elements may have used any of our builds. Put on one zero, their energies agreed within 0.13 meV per atom in nine of ten, but about one magnetic run in fifty ended in another state."}, "notes": ["A learned potential took the relaxation's first steps, and DFT finished it. No distortion of lower symmetry was looked for, except any that an order of spins or orbitals brings, so the crystal may be unstable against one.", "The hull is built from a list of measured and predicted phases of these elements, in the same method. Most of those were relaxed by a learned potential and then loosely by DFT, which in a few left the potential's cell as it was.", "In our tests the cohesive energies of 22 transition metals missed by 0.4 eV per atom on average, and a compound carries its elements' errors in proportion.", "The states at the Fermi level are averaged over about 0.1 eV.", "Our list of phases has no other structure of this formula, so none was compared."], "structure": {"cell": {"a": 6.718}, "sites": [["Y", "4a", 0, 0, 0], ["Sc", "4b", 0.5, 0.5, 0.5], ["Rh", "4c", 0.25, 0.25, 0.25], ["Pd", "4d", 0.75, 0.75, 0.75]], "relaxed_in": "r²SCAN", "before_relaxation": {"source": "a calculated one from the Alexandria database", "space_group": "F-43m", "cell": {"a": 6.759}, "sites": [["Y", "4a", 0, 0, 0], ["Sc", "4b", 0.5, 0.5, 0.5], ["Rh", "4c", 0.25, 0.25, 0.25], ["Pd", "4d", 0.75, 0.75, 0.75]]}}, "values": {"formation_energy_eV_per_atom": -0.892, "energy_above_hull_meV_per_atom": 106, "cohesive_energy_eV_per_atom": 5.31, "band_gap_eV": 0.0, "states_at_fermi_level_per_eV_per_atom": 0.53, "unenhanced_sommerfeld_coefficient_mJ_per_K2_per_mol_of_atoms": 1.24, "density_g_per_cm3": 7.52, "volume_Å3_per_atom": 18.95, "magnetic_order": "none", "dimensions_of_bonding": 3, "is_polar": false, "nearest_neighbours_Å": {"Sc–Rh": 2.91, "Y–Pd": 2.91, "Y–Rh": 2.91}, "neighbours": {"Y": "4 Rh at 2.91 Å, 4 Pd at 2.91 Å and 6 Sc at 3.36 Å", "Sc": "4 Rh at 2.91 Å, 4 Pd at 2.91 Å and 6 Y at 3.36 Å", "Rh": "4 Y at 2.91 Å, 4 Sc at 2.91 Å and 6 Pd at 3.36 Å", "Pd": "4 Y at 2.91 Å, 4 Sc at 2.91 Å and 6 Rh at 3.36 Å"}, "lowest_mixture_of_other_formulas": [{"formula": "YPd", "space_group": "Cmcm", "share_of_atoms": 0.5, "formation_energy_eV_per_atom": -0.921, "structure_is_from": "the Materials Project"}, {"formula": "ScRh", "space_group": "Pm-3m", "share_of_atoms": 0.5, "formation_energy_eV_per_atom": -1.075, "structure_is_from": "the Materials Project"}], "energy_above_that_mixture_meV_per_atom": 106}, "notes_on_the_results": {"notes": ["The formation energy is relative to hcp Y (ferromagnetic in r²SCAN, unlike the real metal; the moments lower that metal by about 40 meV per Y atom), hcp Sc (ferromagnetic in r²SCAN, unlike the real metal; the moments lower that metal by about 40 meV per Sc atom), fcc Rh and fcc Pd (ferromagnetic in r²SCAN, unlike the real metal; the moments lower that metal by about 10 meV per Pd atom).", "No lower state came from starting with parallel or opposed spins."]}, "run_times": {"relaxation_and_ground_state": ["The learned potential PET-MAD, first guess at the structure, which DFT may not use (4 atoms): 15 s on 4 vCPUs (AMD EPYC).", "r²SCAN single point, 8 runs: from 6 s (4 atoms, 432 k-points, light settings) to 31 s (8 atoms, 256 k-points, spin-polarised, light settings) on 4 vCPUs (Intel Xeon), summing to 2.0 min.", "r²SCAN relaxation, 2 runs (4 atoms): 11 s (8×8×8 k-mesh, 4 steps) and 16 s (14×14×14 k-mesh, 2 steps) on 4 vCPUs (Intel Xeon).", "r²SCAN single point with band energies (4 atoms, 8×8×8 k-mesh, bands at 108 k-points): 19 s on 4 vCPUs (Intel Xeon).", "Together these used 12 vCPU-minutes."]}}